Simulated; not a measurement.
{"formula": "Ti2MoCu", "space_group": "P4/mmm", "property": "electric field gradients and quadrupole couplings", "method": {"name": "r²SCAN", "program": "dft", "known_error": "In our tests on 74 crystals, 83 quadrupole couplings of various elements lay typically 10% from the measured ones, and within 25% four times in five, though small ones can be far off."}, "notes": ["The gradients are for atoms at rest. Vzz is the tensor's principal value of largest size. A coupling is the size of eQVzz/h, for the isotope's tabulated quadrupole moment Q (Stone, IAEA, INDC(NDS)-0833, 2021)."], "caution": "Some of these results are doubtful; see the notes after them.", "values": {"sites": {"Ti": {"Vzz_1e21_V_per_m2": 2.08, "asymmetry": 0.0, "isotope": "49Ti", "quadrupole_coupling_size_MHz": 12.4, "highest_NQR_line_MHz": 2.66}, "Mo": {"Vzz_1e21_V_per_m2": 8.63, "asymmetry": 0.0, "isotope": "95Mo", "quadrupole_coupling_size_MHz": 4.59, "highest_NQR_line_MHz": 1.38}, "Cu": {"Vzz_1e21_V_per_m2": -2.59, "asymmetry": 0.0, "Vzz_axis": "along c (towards a neighbouring Mo)", "isotope": "63Cu", "quadrupole_coupling_size_MHz": 13.8, "highest_NQR_line_MHz": 6.88}}}, "structure": {"cell": {"a": 3.177, "c": 5.97}, "sites": [["Ti", "2g", 0, 0, 0.2443], ["Mo", "1c", 0.5, 0.5, 0], ["Cu", "1d", 0.5, 0.5, 0.5]], "relaxed_in": "r²SCAN", "starting_structure": "a calculated one from the Open Quantum Materials Database"}, "ground_state": {"method": "r²SCAN", "program": "dft", "energy_above_hull_meV_per_atom": 8, "magnetic_order": "none"}, "notes_on_the_results": {"notes": ["By Löwdin's projections, Cu's d orbitals hold 9.66 electrons, and dxy + dx²−y² − (dxz + dyz)/2 − dz² is +0.03, with z along the axis of Vzz. These counts move charge from anions to cations, so they compare only between sites with like neighbours, and to about 0.03 electron. A positive imbalance makes Vzz more positive, but uneven p orbitals, which aren't counted, often outweigh it.", "At Ti and Mo, a coarser mesh of k-points may change the gradient by up to a quarter, or by 0.04 × 10²¹ V/m² where it is small."]}, "run_times": {"this_property": ["r²SCAN single point with electric field gradients (4 atoms, 16,250 k-points): 17 s on 16 vCPUs (AMD EPYC).", "r²SCAN single point with electric field gradients (4 atoms, 6,498 k-points): 21 s on 4 vCPUs (AMD EPYC).", "r²SCAN single point (4 atoms, 3,468 k-points): 24 s on 4 vCPUs (AMD EPYC).", "Together these used 7.5 vCPU-minutes."]}}